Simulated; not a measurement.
{"formula": "MnFe2", "space_group": "I4_1/amd", "property": "Bader charges", "method": {"name": "r²SCAN, with Bader's analysis of the density", "program": "our DFT code", "known_error": "In our tests on over 100 crystals, our DFT code's and VASP's mean charges of an element differed by 0.01 e in the median, and by about 0.3 e at most, in perchlorates, where our DFT code's match a calculation with all the electrons."}, "notes": ["Sites are numbered by element in the order of the structure's list, and are given only where an element's atoms differ by 0.05 e or more.", "A Bader charge is not an oxidation state: in a salt it's usually smaller, and in an alloy it also counts how the atoms share the space.", "Our own script averages the atoms' charges, and gives any maximum of the density on a bond between two like atoms of a non-metal or metalloid to those atoms.", "Electrons between the atoms, as in an electride, count as an atom's unless the density has a maximum there.", "The remaining notes are on the crystal's structure and ground state.", "r²SCAN puts the magnetic metals Cr, Fe and Co too low in energy beside many of their compounds, so one that has been made can seem unstable, most of all where that element is among its competing phases.", "r²SCAN can give a metal moments that are too large, or that the real one lacks, and can choose the wrong order.", "r²SCAN's large moments on Mn made several metals' volumes over 5% too large in our tests."], "structure": {"origin_choice": 2, "cell": {"a": 3.731, "c": 22.106}, "sites": [["Mn", "8e", 0, 0.25, 0.2906], ["Fe", "8e", 0, 0.25, 0.1247], ["Fe", "8e", 0, 0.25, 0.7973]], "relaxed_in": "r²SCAN", "starting_structure": "a calculated one from the Alexandria database"}, "values": {"mean_charges_e": {"Mn": 0.22, "Fe": -0.11}, "charges_of_unlike_sites_e": {"Fe1": -0.06, "Fe2": -0.16}, "mean_basin_volumes_Å3": {"Mn": 12.5, "Fe": 13.0}}, "ground_state": {"method": "r²SCAN", "program": "our DFT code", "energy_above_hull_meV_per_atom": 101, "magnetic_order": "antiferromagnetic"}, "run_times": {"this_property": ["Our DFT code, r²SCAN single point with Bader charges (12 atoms, 675 k-points, spin-polarised): 56 s on 16 vCPUs (Intel Xeon)."]}}